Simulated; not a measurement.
{"material": "amorphous Ge₂₁Sb₆Se₇₃", "nominal_atomic_percent": {"Ge": 21.0, "Sb": 6.0, "Se": 73.0}, "how_its_cells_were_made": "A learned potential (a NEP) cooled 6 melts of about 100 atoms (starting temperature 1200 K) at 0.7 K/ps, under 0.3 GPa, and another, PET-MAD, annealed them. VASP, in r²SCAN+rVV10 without spin, then relaxed each glass's atoms and volume at 0 K. The melts were cooled under a load, which was chosen to bring six trial glasses near their measured densities. So fast a quench leaves more disorder than a real glass has, and the composition may really crystallise or unmix.", "cell": "Number 1 of 6. One cell's values scatter about the glass's.", "atoms_in_the_cell": {"Ge": 21, "Sb": 6, "Se": 73}, "structure": {"method": "A learned potential's quench, last relaxed in r²SCAN+rVV10 by our DFT code.", "cubic_cell_side_angstrom": 14.537, "positions_angstrom": {"Ge": [[5.8, 5.42, 8.24], [14.53, 10.68, 8.69], [0.12, 0.97, 5.94], [7.35, 3.59, 5.68], [0.89, 13.55, 8.82], [5.61, 1.82, 3.03], [4.98, 10.35, 5.72], [13.49, 8.73, 5.53], [5.75, 9.13, 8.88], [10.12, 5.89, 12.15], [10.24, 7.5, 0.36], [6.83, 0.54, 14.51], [3.17, 0.7, 14.12], [12.44, 14.53, 4.13], [0.3, 4.96, 3.53], [4.82, 9.56, 2.33], [10.46, 0.47, 13.61], [8.86, 12.14, 13.08], [2.7, 5.25, 9.84], [0.58, 7.83, 11.31], [11.64, 8.35, 3.01]], "Sb": [[7.61, 12.05, 9.48], [14.4, 12.89, 12.6], [5.9, 10.21, 13.59], [3.2, 1.83, 8.62], [9.79, 12.03, 4.5], [1.45, 4.58, 0.14]], "Se": [[0.73, 3.16, 6.68], [10.56, 11.72, 6.96], [3.52, 8.66, 0.52], [10.61, 1.08, 3.13], [3.12, 13.95, 1.56], [13.23, 12.66, 9.08], [8.52, 2.86, 7.6], [7.78, 2.74, 11.7], [5.09, 2.06, 13.98], [6.2, 7.03, 9.96], [9.32, 13.49, 7.87], [8.67, 2.12, 13.98], [9.42, 6.12, 9.87], [6.45, 11.01, 1.52], [3.97, 3.41, 10.68], [0.3, 9.1, 13.35], [8.45, 9.85, 12.99], [6.5, 3.16, 8.89], [6.5, 3.93, 2.28], [2.08, 11.84, 13.44], [1.73, 13.9, 6.63], [3.27, 1.3, 2.92], [1.51, 2.23, 13.46], [6.94, 9.28, 4.85], [12.17, 12.25, 3.54], [3.51, 5.42, 7.62], [2.9, 7.38, 10.96], [5.49, 7.69, 14.13], [11.13, 6.22, 2.19], [13.12, 10.59, 12.77], [14.05, 3.76, 1.66], [9.34, 0.11, 4.88], [11.36, 3.16, 9.98], [1.99, 3.8, 4.79], [6.87, 5.87, 6.2], [13.73, 8.61, 9.51], [1.03, 1.08, 9.92], [5.8, 7.74, 3.5], [11.09, 8.77, 5.3], [10.5, 9.66, 1.42], [11.46, 5.29, 9.04], [2.05, 11.56, 9.45], [7.02, 0.03, 2.28], [12.61, 1.26, 14.26], [0.08, 0.74, 3.59], [1.64, 6.73, 2.61], [10.46, 12.32, 11.3], [8.38, 6.22, 13.77], [6.08, 13.76, 7.88], [6.84, 13.39, 12.76], [7.77, 10.01, 7.91], [0.39, 4.69, 9.71], [14.07, 5.72, 11.66], [5.54, 2.08, 5.4], [4.4, 14.17, 9.52], [3.42, 10.65, 3.93], [6.66, 4.61, 12.36], [9.95, 13.11, 0.4], [0.15, 10.58, 6.3], [10.33, 0.13, 11.22], [12.4, 0.52, 6.45], [3.2, 4.97, 2.06], [11.74, 7.4, 12.99], [3.34, 13.57, 12.44], [5.18, 12.76, 5.9], [14.04, 6.66, 6.58], [11.4, 3.77, 12.27], [8.44, 3.75, 3.57], [13.57, 13.78, 0.4], [5.24, 10.69, 10.5], [14.0, 8.81, 3.21], [3.98, 8.93, 7.29], [12.96, 5.41, 4.91]]}}, "density": {"method": "The volume that VASP's r²SCAN+rVV10 gave after the learned potential's quench.", "known_error": "It was about 4% under the measured density in 32 chalcogenide glasses and films.", "g_per_cm3": 4.34}, "thermal_conductivity": {"method": "Calculated by the harmonic theory of Allen and Feldman, in r²SCAN+rVV10 without spin, by our plane-wave PAW DFT code. That relaxed the cell's atoms again at its volume, to 0.003 eV/Å, and found its force constants by perturbation theory, at 300 eV and Γ. They were interpolated to 4×4×4 wavevectors, with the long-ranged forces of the Born charges. A mode's diffusivity sums its couplings to the others by the heat flux, and we gave that sum's delta function a Gaussian's standard deviation of 0.38 meV, which is four spacings of the lower half of the modes. The modes have Bose–Einstein statistics, and the structure is frozen at every temperature. Anharmonicity, the long free paths of sound waves, any electrons' heat and a film's interfaces are left out.", "known_error": "It usually reads low, and it failed its check on changes. For about 35 chalcogenide glasses and films at room temperature, it gave a median of about 0.75 of the measured value, and 0.6 to 1.15 for eight in ten. Most bulk selenides read about 0.7, as did Ge₂Sb₂Te₅, the best-measured film, while one laboratory's films and two Te-rich glasses mostly read high. It followed the changes among bulk Ge–Ga–Se glasses, but among like tellurides it did worse than assuming none. Other temperatures are unchecked, and many such glasses soften or crystallise below 600 K.", "at_300_k_w_per_m_k": 0.13, "along_x_y_and_z_at_300_k_w_per_m_k": [0.119, 0.134, 0.138], "by_temperature_w_per_m_k": {"100 K": 0.118, "150 K": 0.125, "200 K": 0.128, "250 K": 0.13, "300 K": 0.13, "400 K": 0.131, "500 K": 0.132, "600 K": 0.132}}, "dielectric_response": {"method": "Perturbation theory in r²SCAN+rVV10 by our DFT code, on one shifted k-point, with the ions' part from the harmonic modes at Γ. One soft mode can dominate that part in a cell.", "known_error": "These weren't checked against measurements, and defect levels in a quenched cell's gap can inflate them. In 99 chalcogenide cells the electronic constant was a median 6% above that of a method in VASP, and the static one 9%.", "electronic_dielectric_constant": 7.13, "static_dielectric_constant": 11.4, "mean_born_charges_e": {"Ge": 2.36, "Sb": 2.66, "Se": -0.9}}, "run_times": ["r²SCAN+rVV10 relaxation, perturbation theory with a field and Allen–Feldman sums in our DFT code (100 atoms): 800 s on 16 vCPUs (AMD EPYC)."]}